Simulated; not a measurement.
{"title": "Co-reactant's ligand exchange, on hydroxylated monoclinic HfO₂(-111), with 2.3 terminal OH and 2.3 bridging OH per nm²: first HfCp(NMe₂)₃ binds at O–H and loses NMe₂ as HNMe₂; then the grafted group loses NMe₂ as HNMe₂ to another O–H; and in this step H₂O replaces the grafted group's NMe₂ with OH, releasing HNMe₂", "sort": "co-reactant's ligand exchange", "process": "Steps of this sort occur in a co-reactant's half-cycle of atomic layer deposition. These molecules and this surface are one of many combinations that were calculated for comparison, and need not be a working process.", "equation": "(O)₂Hf(C₅H₅)(NMe₂)* + H₂O → (O)₂Hf(C₅H₅)(OH)* + HNMe₂", "notation": "A star marks what is bound to the surface. The atoms before a grafted atom count the surface's hydrogens that its ligands have taken, and it may be bonded to more. Cp is cyclopentadienyl and NMe₂ is dimethylamido.", "surface": "hydroxylated monoclinic HfO₂(-111), with 2.3 terminal OH and 2.3 bridging OH per nm², carrying the product of O–H* + HfCp(NMe₂)₃ → O–Hf(C₅H₅)(NMe₂)₂* + HNMe₂, and then of O–H* + O–Hf(C₅H₅)(NMe₂)₂* → (O)₂Hf(C₅H₅)(NMe₂)* + HNMe₂. Its Hf atom is bonded to three O of the face's own", "molecules": ["HfCp(NMe₂)₃, (cyclopentadienyl)tris(dimethylamido)hafnium", "H₂O, water", "HNMe₂, dimethylamine"], "series": [{"series": "on hydroxylated monoclinic HfO₂(-111), with 2.3 terminal OH and 2.3 bridging OH per nm²: first a precursor of Hf binds at O–H and loses NMe₂ as HNMe₂; then the grafted group loses NMe₂ as HNMe₂ to another O–H; and in this step H₂O replaces the grafted group's NMe₂ with OH, releasing HNMe₂", "what_changes": "the rest of the precursor", "here": "HfCp(NMe₂)₃"}, {"series": "on hydroxylated monoclinic HfO₂(-111), with 2.3 terminal OH and 2.3 bridging OH per nm²: H₂O replaces one NMe₂ of grafted HfCp(NMe₂)₃", "what_changes": "the number of ligands lost to the surface before", "here": 2}], "method": {"slab": "The slab was cut from the bulk crystal, with 3 trilayers, of which the lowest is held. Water was split on it, at places that were sought with the learned potential PET-MAD and ranked in r²SCAN+rVV10. Its back has the same ending, which is held too. The cell has r²SCAN+rVV10's own lattice constants. A terminal OH can lean over to bridge two Hf at almost no change of energy, so an adsorbate can move it. On the like face of ZrO₂ every OH is bridging. For this record DFT relaxed all but the 45 held atoms of the slab's 144 (Hf₃₇C₇H₂₁NO₇₈), in a periodic cell of 11.87 by 12.09 Å at 114° (1.31 nm²) that is 27.5 Å high.", "dft": "Plane-wave PAW DFT in our DFT code, with a cutoff of 540 eV (around which the plane waves fade out), the Γ point alone, Gaussian smearing of 0.01 eV and a dipole correction. Each gas is one molecule in a box, at the same cutoff. Structures were converged on r²SCAN+rVV10's own forces, to 0.03 eV/Å unless a doubt says otherwise, by our optimiser, in which a learned potential only chooses the next point. Each energy is then a single point with a search for lower electronic states, magnetic ones included. The values in HSE06-D3(BJ), rev-vdW-DF2, RPBE and ωB97M-V are such single points on r²SCAN+rVV10's structures, and not those methods' own minima or saddles. RPBE has no dispersion term, so can put a state that dispersion binds, as it does a large adsorbed molecule, far too high.", "search": "Paths were searched with the potential PET-MAD (PET-MAD-S 1.6, learned from r²SCAN without spin), with D3(BJ) added. From 3 choices of reacting atoms it relaxed 221 poses with the bonds half made, tried to climb from 12 of them to saddles, and drove the bonds from 20 other starts, and found 15 paths, repeats included. The choices were of these sorts: at the grafted Hf, with the molecule's hydrogen going straight to the NMe₂; at the grafted Hf, with the molecule's proton passed on by an OH bonded to one Hf; at the grafted Hf, with the molecule's proton passed on by an OH bonded to two Hf. A second learned potential made 127 further searches for saddles and relaxed 200 poses of the adsorbed gas. 6 of the lowest paths were then tried in DFT. The record gives one that runs downhill from the gas if there is one, and otherwise the lowest, preferring those without side reactions. Each saddle has a negative curvature in DFT, and was followed down on both sides. A lower path, or another reaction altogether, may exist. Any barrier between the gas and the path's start wasn't searched for in DFT.", "zero_point_terms": "They are harmonic, from the vibrations of 17 atoms at and around the reacting bonds, with all the others held. Each is for r²SCAN+rVV10's own states, and needn't suit a method whose value is between others.", "warnings": "The optimiser's points go through the program's interface for dynamics, which can warn of a trajectory's energy whenever the search jumps to an unrelated structure. A real change of electronic state at a given structure shows against its single point, and is then listed as a doubt."}, "known_errors": ["This sort of step missed our check against measurements. Against 4 measured apparent activation energies, of silanes with silica's OH and of water with Al–CH₃, with zero-point terms added, r²SCAN+rVV10 was off by 0.27 eV on average (31% of their mean size), and too low in 2. On the same structures the error was 0.26 eV (30%) in HSE06-D3(BJ), 0.28 eV (33%) in rev-vdW-DF2, 0.48 eV (56%) in RPBE. Of 5 differences over 0.3 eV between those cases, r²SCAN+rVV10 had the right sign in 3, and was off by 0.45 eV (55%) on average. One reference was measured in supercritical CO₂, and one is our slope through two measured rates. No barrier of a metal precursor, or on a nitride, was checked. As a rough test of energies, one molecule's ligand exchanges in r²SCAN+rVV10 released this share of a whole cycle's measured heat, which includes the film's condensation: 72% for Al₂O₃.", "In 97 random steps of this kind, searched with one potential, a second search with twice the tries found a path more than 0.1 eV lower, or one with no barrier, in 16, where barriers averaged 0.9 eV. Three slower ones hadn't ended, and neither search can find a mechanism that wasn't among its routes.", "On our structures, mostly of non-metals, VASP's single points repeated 133 of r²SCAN+rVV10's barriers to 0.008 eV on average (1% of their mean size), and 159 reaction energies to 0.012 eV (1%). A finer k-mesh moved such values by under 0.01 eV on average (under 1%), and by 0.17 eV at most.", "Energies are electronic ones, extrapolated to no smearing, with no zero-point, thermal or entropy terms and no spin–orbit coupling. They hold for this slab and coverage, and the slab's size wasn't varied for this case."], "doubts": ["Some of these results are doubtful; see the notes after them."], "reacting_bonds": {"site_and_mechanism": "at the grafted Hf, with the molecule's proton passed on by an OH bonded to one Hf", "bonds_to_form": ["Hf125–O145", "H146–O122", "H124–N137"], "bonds_to_break": ["O145–H146", "O122–H124"], "bonds_free_to_break_or_stay": ["Hf100–N137", "Hf125–N137"]}, "outcome": "One saddle was found on the path. The path's largest rise is from the path's end to the products apart.", "values": [{"quantity": "barrier", "definition": "The energy of the saddle less that of the adsorbed complex. The path itself starts 0.05 eV above the latter, and no barrier between those two was calculated.", "eV": {"r²SCAN+rVV10": 0.87, "HSE06-D3(BJ)": 0.93, "rev-vdW-DF2": 0.86, "RPBE": 0.58, "ωB97M-V": 0.91}, "agreement": "The slab's 4 methods with dispersion span 0.07 eV, or 8% of r²SCAN+rVV10's value.", "zero_point_term_to_add_eV": {"r²SCAN+rVV10": -0.05}}, {"quantity": "saddle's energy from the gas", "definition": "The energy of the saddle less that of the reactants apart. It's negative where the saddle lies below the gas's level.", "eV": {"r²SCAN+rVV10": -0.42, "HSE06-D3(BJ)": -0.28, "rev-vdW-DF2": -0.27, "RPBE": 0.02, "ωB97M-V": -0.38}, "agreement": "The slab's 4 methods with dispersion agree on the sign, and span 0.15 eV, or 36% of r²SCAN+rVV10's value.", "zero_point_term_to_add_eV": {"r²SCAN+rVV10": 0.07}}, {"quantity": "reverse barrier", "definition": "The energy of the saddle less that of the path's end.", "eV": {"r²SCAN+rVV10": 1.45, "HSE06-D3(BJ)": 1.52, "rev-vdW-DF2": 1.41, "RPBE": 1.44, "ωB97M-V": 1.43}, "agreement": "The slab's 4 methods with dispersion span 0.11 eV, or 8% of r²SCAN+rVV10's value.", "zero_point_term_to_add_eV": {"r²SCAN+rVV10": -0.1}}, {"quantity": "largest rise", "definition": "Each method's own largest rise from one state to a later one, between the reactants and the products, among the states that it calculated. In r²SCAN+rVV10 it's from the path's end to the products apart.", "eV": {"r²SCAN+rVV10": 1.29, "HSE06-D3(BJ)": 1.27, "rev-vdW-DF2": 1.07, "RPBE": 0.58, "ωB97M-V": 1.35}, "agreement": "The slab's 4 methods with dispersion span 0.28 eV, or 22% of r²SCAN+rVV10's value.", "zero_point_term_to_add_eV": {"r²SCAN+rVV10": -0.12}}, {"quantity": "adsorption energy", "definition": "The energy of the adsorbed complex less that of the reactants apart. It's negative where the gas binds, before it reacts. Only places near the reacting sites were searched.", "eV": {"r²SCAN+rVV10": -1.3, "HSE06-D3(BJ)": -1.21, "rev-vdW-DF2": -1.13, "RPBE": -0.57, "ωB97M-V": -1.28}, "agreement": "The slab's 4 methods with dispersion agree on the sign, and span 0.17 eV, or 13% of r²SCAN+rVV10's value. RPBE, without dispersion, has the same sign as r²SCAN+rVV10.", "zero_point_term_to_add_eV": {"r²SCAN+rVV10": 0.12}}, {"quantity": "reaction energy", "definition": "The energy of the products apart less that of the reactants apart. It's negative where the step releases energy. The surface after was relaxed from this path's end, and may not be in its lowest form.", "eV": {"r²SCAN+rVV10": -0.58, "HSE06-D3(BJ)": -0.52, "rev-vdW-DF2": -0.61, "RPBE": -1.48, "ωB97M-V": -0.47}, "agreement": "The slab's 4 methods with dispersion agree on the sign, and span 0.14 eV, or 24% of r²SCAN+rVV10's value. RPBE, without dispersion, has the same sign as r²SCAN+rVV10.", "zero_point_term_to_add_eV": {"r²SCAN+rVV10": 0.05}}, {"quantity": "reaction energy to the lowest product found", "definition": "The same equation's energy, to the lowest product of a separate search over sites and conformers, which a learned potential proposed and DFT relaxed. No path to that product was calculated. This case's series take this value. Its route or site, before it relaxed: at the grafted Hf, with the molecule's hydrogen going straight to the NMe₂. In it Hf100 is bonded to O103, O79, O94, O109, O145, O88 and O112; O145 is bonded to H147, Hf125 and Hf100. It's the lower of the two in r²SCAN+rVV10, but in RPBE the product of the plain reaction energy lies lower.", "eV": {"r²SCAN+rVV10": -0.72, "HSE06-D3(BJ)": -0.63, "rev-vdW-DF2": -0.7, "RPBE": -1.38, "ωB97M-V": -0.64}, "agreement": "The slab's 4 methods with dispersion agree on the sign, and span 0.09 eV, or 12% of r²SCAN+rVV10's value. RPBE, without dispersion, has the same sign as r²SCAN+rVV10."}, {"quantity": "reaction energy before anything leaves", "definition": "The energy of the path's end less that of the reactants apart.", "eV": {"r²SCAN+rVV10": -1.87, "HSE06-D3(BJ)": -1.8, "rev-vdW-DF2": -1.69, "RPBE": -1.42, "ωB97M-V": -1.81}, "agreement": "The slab's 4 methods with dispersion agree on the sign, and span 0.18 eV, or 10% of r²SCAN+rVV10's value. RPBE, without dispersion, has the same sign as r²SCAN+rVV10.", "zero_point_term_to_add_eV": {"r²SCAN+rVV10": 0.17}}, {"quantity": "desorption energy of what leaves", "definition": "The energy of the products apart less that of the path's end. It includes the surface's relaxation afterwards, and no barrier to it was searched for.", "eV": {"r²SCAN+rVV10": 1.29, "HSE06-D3(BJ)": 1.27, "rev-vdW-DF2": 1.07, "RPBE": -0.06, "ωB97M-V": 1.35}, "agreement": "The slab's 4 methods with dispersion agree on the sign, and span 0.28 eV, or 22% of r²SCAN+rVV10's value. RPBE, without dispersion, has the opposite sign to r²SCAN+rVV10.", "zero_point_term_to_add_eV": {"r²SCAN+rVV10": -0.12}}], "rate_constants": {"about": "log₁₀ of rates in s⁻¹ over one saddle at one site, by harmonic transition-state theory. Each takes its method's energies, and r²SCAN+rVV10's quantum vibrations of the atoms that the zero-point terms cover, with those under 50 cm⁻¹ raised to that. The spread is that of the methods with dispersion. It isn't the whole error, since tunnelling, other paths, anharmonic motion and the other atoms' entropy are left out. None is given where a barrier is too low for the theory, or from a molecule that the method binds by under 3kT. They haven't been checked against measurements, and aren't rates of growth or etching.", "tables": [{"of": "From the gas over the saddle. It's for a free site and an ideal gas at 1 Torr, and holds while adsorbed molecules mostly desorb again. None is given where they would mostly fill the site.", "rates": [{"celsius": 300, "log10_per_second": {"r²SCAN+rVV10": null, "HSE06-D3(BJ)": 4.2, "rev-vdW-DF2": 4.1, "RPBE": 1.6, "ωB97M-V": null}}, {"celsius": 400, "log10_per_second": {"r²SCAN+rVV10": 5.0, "HSE06-D3(BJ)": 3.9, "rev-vdW-DF2": 3.9, "RPBE": 1.7, "ωB97M-V": 4.7}, "spread_in_decades": 1.1}]}, {"of": "From the adsorbed complex over the saddle. The molecule can desorb instead, so this doesn't rank gases by how readily they react. Another stretch of the step rises by more than this barrier, so the whole step can be slower.", "rates": [{"celsius": 100, "log10_per_second": {"r²SCAN+rVV10": 1.7, "HSE06-D3(BJ)": 0.9, "rev-vdW-DF2": 1.9, "RPBE": 5.7, "ωB97M-V": 1.3}, "spread_in_decades": 1.0}, {"celsius": 200, "log10_per_second": {"r²SCAN+rVV10": 4.2, "HSE06-D3(BJ)": 3.5, "rev-vdW-DF2": 4.3, "RPBE": 7.3, "ωB97M-V": 3.8}, "spread_in_decades": 0.8}, {"celsius": 300, "log10_per_second": {"r²SCAN+rVV10": 5.7, "HSE06-D3(BJ)": 5.2, "rev-vdW-DF2": 5.9, "RPBE": 8.3, "ωB97M-V": 5.5}, "spread_in_decades": 0.7}, {"celsius": 400, "log10_per_second": {"r²SCAN+rVV10": 6.9, "HSE06-D3(BJ)": 6.4, "rev-vdW-DF2": 7.0, "RPBE": 9.0, "ωB97M-V": 6.6}, "spread_in_decades": 0.6}]}, {"of": "Backwards from the path's end over the saddle. The molecule can desorb instead, so this doesn't rank gases by how readily they react.", "rates": [{"celsius": 100, "log10_per_second": {"r²SCAN+rVV10": -5.2, "HSE06-D3(BJ)": -6.2, "rev-vdW-DF2": -4.7, "RPBE": null, "ωB97M-V": -5.0}, "spread_in_decades": 1.5}, {"celsius": 200, "log10_per_second": {"r²SCAN+rVV10": -1.2, "HSE06-D3(BJ)": -2.0, "rev-vdW-DF2": -0.9, "RPBE": null, "ωB97M-V": -1.1}, "spread_in_decades": 1.1}, {"celsius": 300, "log10_per_second": {"r²SCAN+rVV10": 1.4, "HSE06-D3(BJ)": 0.7, "rev-vdW-DF2": 1.7, "RPBE": null, "ωB97M-V": 1.5}, "spread_in_decades": 1.0}, {"celsius": 400, "log10_per_second": {"r²SCAN+rVV10": 3.2, "HSE06-D3(BJ)": 2.7, "rev-vdW-DF2": 3.4, "RPBE": null, "ωB97M-V": 3.3}, "spread_in_decades": 0.7}]}]}, "states": {"about": "All of these are r²SCAN+rVV10's, unless a key names another method. An atom's number is its place in the cell, and a bonded neighbour is any atom within about 1.3 times the sum of the covalent radii, which at a saddle can be a mere contact. Energies count from the surface before the step, with any arriving gas far away. An imaginary wavenumber is from DFT's curvature along a direction that the optimiser's model gave, so its size is a lower limit. Stiff vibrations are the harmonic ones above 1300 cm⁻¹, of the atoms around the reacting bonds alone. A slab's gap and edges are those of the whole thin slab at its k-points, surface states and underside included, so they aren't the material's own. Where a molecule has no bound empty level, its LUMO is a state of its box. The dipole is the whole cell's, and is positive where its positive end is on top.", "in_order": [{"state": "the surface before the step", "is": "a minimum", "lengths_Å": {"H124–N137": 4.66, "O122–H124": 0.96, "Hf100–N137": 2.34, "Hf125–N137": 2.25}, "bonded_neighbours_Å": {"Hf100": "O109 2.08, O103 2.10, O94 2.13, O79 2.14, O88 2.26, O112 2.30, N137 2.34", "O122": "H124 0.96, Hf99 2.05", "H124": "O122 0.96", "Hf125": "O120 1.92, O115 2.08, O112 2.24, N137 2.25, C130 2.51, C129 2.52, C126 2.52, C127 2.55, C128 2.55", "N137": "C136 1.47, C138 1.47, Hf125 2.25, Hf100 2.34"}, "bader_charges_e": {"Hf100": 2.71, "O122": -1.25, "H124": 0.56, "Hf125": 2.49, "N137": -1.27}, "gap_eV": {"r²SCAN+rVV10": 3.68, "HSE06-D3(BJ)": 4.7}, "band_edges_from_the_vacuum_eV": {"r²SCAN+rVV10": {"highest_filled": -5.68, "lowest_empty": -2.0}, "HSE06-D3(BJ)": {"highest_filled": -6.3, "lowest_empty": -1.6}}, "dipole_e_Å": 0.2}, {"state": "the arriving gas", "is": "a molecule of H₂O", "lengths_Å": {"O145–H146": 0.96}, "stiff_vibrations_per_cm": [1642, 3811, 3913], "bonded_neighbours_Å": {"O145": "H146 0.96, H147 0.96", "H146": "O145 0.96"}, "bader_charges_e": {"O145": -1.13, "H146": 0.57}, "homo_lumo_gap_eV": {"r²SCAN+rVV10": 7.22, "HSE06-D3(BJ)": 7.97}}, {"state": "the adsorbed complex", "is": "a minimum off the path, the lowest that was found with the gas whole, which may lie at another site", "energy_eV": -1.3, "lengths_Å": {"O145–H146": 1.0, "O145–Hf101": 2.33, "H146–O120": 1.77}, "bonded_neighbours_Å": {"Hf101": "O80 2.04, O95 2.11, O113 2.12, O105 2.14, O111 2.19, O89 2.23, O145 2.33", "O120": "Hf125 1.94, Hf97 2.06", "O145": "H147 0.97, H146 1.00, Hf101 2.33", "H146": "O145 1.00"}, "bader_charges_e": {"Hf101": 2.73, "O120": -1.29, "O145": -1.23, "H146": 0.64, "sum over the atoms from the gas": 0.01}, "gap_eV": {"r²SCAN+rVV10": 3.76, "HSE06-D3(BJ)": 4.78}, "dipole_e_Å": 0.28, "other_bonds_since_the_reactants": "Hf101–O145 formed"}, {"state": "the path's start", "is": "a minimum", "energy_eV": -1.25, "lengths_Å": {"Hf125–O145": 4.14, "H146–O122": 1.47, "H124–N137": 2.7, "O145–H146": 1.04, "O122–H124": 0.96, "Hf100–N137": 2.36, "Hf125–N137": 2.27}, "other_bonds_since_the_reactants": "Hf108–O145 formed"}, {"state": "the saddle", "is": "a saddle", "energy_eV": -0.42, "lengths_Å": {"Hf125–O145": 2.16, "H146–O122": 0.97, "H124–N137": 3.1, "O145–H146": 2.56, "O122–H124": 0.97, "Hf100–N137": 2.22, "Hf125–N137": 3.13}, "angles_deg": {"H146–O145–Hf125": 140, "N137–Hf125–O145": 164, "O145–H146–O122": 144, "H124–O122–H146": 110, "O122–H124–N137": 122, "Hf100–N137–H124": 83, "Hf125–N137–H124": 169}, "imaginary_wavenumber_per_cm": 48, "bonded_neighbours_Å": {"Hf100": "O112 2.13, O109 2.13, O103 2.14, O79 2.18, O94 2.24, O88 2.26, N137 2.22", "O122": "H146 0.97, H124 0.97, Hf99 2.33", "H124": "O122 0.97", "Hf125": "O120 1.89, O115 1.97, O145 2.16, C128 2.53, C129 2.53, C127 2.56, C126 2.57, C130 2.58", "N137": "C138 1.46, C136 1.46, Hf100 2.22", "O145": "H147 0.96, Hf125 2.16, Hf108 2.17", "H146": "O122 0.97"}, "bader_charges_e": {"Hf100": 2.71, "O122": -1.23, "H124": 0.61, "Hf125": 2.51, "N137": -1.21, "O145": -1.29, "H146": 0.62}, "gap_eV": {"r²SCAN+rVV10": 3.27, "HSE06-D3(BJ)": 4.16}, "dipole_e_Å": 0.46, "other_bonds_since_the_reactants": "Hf108–O145 formed, and O112–Hf125 parted"}, {"state": "the path's end", "is": "a minimum", "energy_eV": -1.87, "lengths_Å": {"Hf125–O145": 2.03, "H146–O122": 0.96, "H124–N137": 1.02, "O145–H146": 3.47, "O122–H124": 1.89, "Hf100–N137": 2.43, "Hf125–N137": 4.53}, "bonded_neighbours_Å": {"Hf100": "O79 2.07, O103 2.12, O112 2.13, O109 2.15, O94 2.16, O88 2.26, N137 2.43", "O122": "H146 0.96, Hf99 2.07", "H124": "N137 1.02", "Hf125": "O120 1.90, O115 1.94, O145 2.03, C129 2.51, C128 2.52, C130 2.56, C127 2.56, C126 2.58", "N137": "H124 1.02, C138 1.47, C136 1.47, Hf100 2.43", "O145": "H147 0.98, Hf125 2.03, Hf108 2.23", "H146": "O122 0.96"}, "bader_charges_e": {"Hf100": 2.72, "O122": -1.26, "H124": 0.44, "Hf125": 2.51, "N137": -1.13, "O145": -1.32, "H146": 0.57}, "gap_eV": {"r²SCAN+rVV10": 4.38, "HSE06-D3(BJ)": 5.31}, "dipole_e_Å": 0.52, "other_bonds_since_the_reactants": "Hf108–O145 formed, and O112–Hf125 parted"}, {"state": "the surface after the step", "is": "a minimum", "lengths_Å": {"Hf125–O145": 2.05, "H146–O122": 0.96, "O145–H146": 3.71}, "stiff_vibrations_per_cm": [3721, 3836], "bonded_neighbours_Å": {"Hf100": "O79 1.97, O103 2.10, O112 2.12, O94 2.14, O109 2.14, O88 2.24", "O122": "H146 0.96, Hf99 2.04", "Hf125": "O120 1.90, O115 1.94, O145 2.05, C129 2.50, C128 2.52, C130 2.52, C126 2.53, C127 2.54", "O145": "H147 0.97, Hf125 2.05, Hf108 2.27", "H146": "O122 0.96"}, "bader_charges_e": {"Hf100": 2.69, "O122": -1.25, "Hf125": 2.51, "O145": -1.31, "H146": 0.56}, "gap_eV": {"r²SCAN+rVV10": 4.35, "HSE06-D3(BJ)": 5.26}, "band_edges_from_the_vacuum_eV": {"r²SCAN+rVV10": {"highest_filled": -6.2, "lowest_empty": -1.85}, "HSE06-D3(BJ)": {"highest_filled": -6.72, "lowest_empty": -1.46}}, "dipole_e_Å": 0.38, "other_bonds_since_the_reactants": "Hf108–O145 formed, and O112–Hf125 parted"}, {"state": "the leaving gas", "is": "a molecule of C₂H₇N", "lengths_Å": {"H124–N137": 1.01}, "bonded_neighbours_Å": {"H124": "N137 1.01", "N137": "H124 1.01, C138 1.45, C136 1.45"}, "bader_charges_e": {"H124": 0.34, "N137": -1.03}, "homo_lumo_gap_eV": {"r²SCAN+rVV10": 5.14, "HSE06-D3(BJ)": 5.59}}]}, "structures": {"about": "Positions in Å of the reacting groups and the atoms that hold them, with the vacuum along +z. The slab is periodic in its plane, so two bonded atoms may be printed a cell apart. The minima and saddles are r²SCAN+rVV10's.", "the path's start": "O79 -1.08 6.59 12.90; O88 -3.17 7.33 14.12; O94 -0.02 5.08 14.99; Hf99 2.02 5.64 14.76; Hf100 -1.11 6.94 14.97; O103 0.89 7.49 14.89; Hf108 -6.83 7.14 15.17; O109 -1.49 8.97 15.28; O112 -2.58 5.34 15.74; O122 2.08 5.79 16.83; H124 1.35 6.25 17.24; Hf125 -3.56 6.79 17.30; C136 -0.67 7.99 18.03; N137 -1.29 6.86 17.32; C138 -0.85 5.58 17.93; H139 -1.15 8.91 17.70; H140 -0.78 7.90 19.11; H141 0.40 8.09 17.80; H142 -0.47 5.74 18.94; H143 -1.66 4.85 18.01; H144 -0.06 5.08 17.36; O145 4.18 7.08 17.23; H146 3.33 6.48 17.18; H147 3.84 7.99 17.33", "the saddle": "O79 -1.08 6.57 12.93; O88 -3.19 7.34 14.16; O94 0.12 5.08 15.15; Hf99 2.00 5.67 14.70; Hf100 -1.17 6.92 15.08; O103 0.88 7.50 14.93; Hf108 -6.84 7.17 15.14; O109 -1.56 9.00 15.34; O112 -2.35 5.19 15.44; O122 2.15 6.17 16.97; H124 1.63 6.92 17.32; Hf125 -4.54 7.40 17.61; C136 -0.79 8.03 17.95; N137 -1.47 6.91 17.29; C138 -1.14 5.68 18.00; H139 -1.34 8.96 17.79; H140 -0.69 7.87 19.03; H141 0.23 8.22 17.56; H142 -1.31 5.78 19.08; H143 -1.77 4.86 17.65; H144 -0.09 5.37 17.88; O145 5.21 7.61 17.26; H146 3.05 6.22 17.31; H147 4.73 8.43 17.41", "the path's end": "O79 -1.06 6.65 12.90; O88 -3.18 7.33 14.16; O94 0.01 5.06 14.80; Hf99 1.99 5.61 14.75; Hf100 -1.12 6.88 14.95; O103 0.92 7.46 14.95; Hf108 -6.90 7.12 15.09; O109 -1.56 8.95 15.40; O112 -2.36 5.26 15.55; O122 1.78 5.13 16.75; H124 0.49 6.45 17.16; Hf125 -4.94 7.45 17.64; C136 -0.55 7.96 18.04; N137 -0.50 6.69 17.29; C138 -1.04 5.57 18.07; H139 -1.56 8.36 18.03; H140 -0.21 7.82 19.07; H141 0.10 8.69 17.55; H142 -2.13 5.56 18.02; H143 -0.67 4.64 17.65; H144 -0.71 5.62 19.11; O145 4.95 7.69 17.25; H146 2.64 5.09 17.18; H147 4.40 8.49 17.12"}, "notes_on_the_results": {"doubts": ["In the adsorbed complex, from which the barrier counts, the gas is bonded to Hf101 and not to the reacting site. By the saddle that hold has given way to Hf108–O145, and the value includes that change."]}, "run_times": ["search for the lowest product with the learned potential PET-MAD and D3(BJ), 3 runs (147 to 164 atoms): 600 to 955 s each on 16 vCPUs (AMD EPYC).", "first guesses at the step's saddles with the learned potential PET-MAD and D3(BJ), 3 runs (147 to 164 atoms): 626 to 849 s each on 16 vCPUs (AMD EPYC, Intel Xeon).", "relaxations with a learned potential, and not DFT, 4 runs (137 to 154 atoms): 17 to 60 s each on one shared H100.", "checks of the proposed structures with the learned potential PET-MAD and D3(BJ), 4 runs (147 to 164 atoms): 59 to 267 s each on 8 vCPUs (AMD EPYC, Intel Xeon).", "r²SCAN+rVV10 relaxation in our DFT code, with the learned potential PET-MAD choosing the steps, 19 runs (126 to 154 atoms): 44 to 235 s each on 16 vCPUs (AMD EPYC).", "r²SCAN+rVV10 single point in our DFT code, with a search for lower electronic states, 22 runs (126 to 154 atoms): 99 to 253 s each on 16 vCPUs (AMD EPYC, Intel Xeon).", "r²SCAN+rVV10 relaxation of a molecule in our DFT code, with the learned potential PET-MAD choosing the steps (38 atoms): 103 s on 16 vCPUs (AMD EPYC).", "r²SCAN+rVV10 single point of a molecule in our DFT code, with a search for lower electronic states (38 atoms): 48 s on 16 vCPUs (AMD EPYC).", "search for the step's paths with the learned potential PET-MAD and D3(BJ) (147 atoms): 8,116 s on 16 vCPUs (AMD EPYC).", "searches for saddles and their ends with a learned potential, and not DFT, 3 runs (147 atoms): 15 to 520 s each on one shared H100.", "turning groups about their bonds, with no energies: 2 s on 4 vCPUs (AMD EPYC).", "r²SCAN+rVV10 relaxation of a molecule in our DFT code, with the learned potential PET-MAD choosing the steps, 3 runs (3 to 10 atoms): 12 to 31 s each on 8 vCPUs (AMD EPYC).", "r²SCAN+rVV10 single point of a molecule in our DFT code, with a search for lower electronic states, 3 runs (3 to 10 atoms): 15 to 40 s each on 8 vCPUs (AMD EPYC).", "r²SCAN+rVV10 search for saddles and their ends in our DFT code, with the learned potential PET-MAD choosing the steps (147 atoms): 1,887 s on 16 vCPUs (AMD EPYC).", "rev-vdW-DF2 single point in our DFT code, with a search for lower electronic states, 2 runs (137 to 144 atoms): 92 to 98 s each on 16 vCPUs (AMD EPYC).", "RPBE single point in our DFT code, with a search for lower electronic states, 2 runs (137 to 144 atoms): 81 to 86 s each on 16 vCPUs (AMD EPYC).", "HSE06-D3(BJ) single point in our DFT code, with a search for lower electronic states, 2 runs (137 to 144 atoms): 23 to 24 s each on one H200.", "ωB97M-V single point in our DFT code, with a search for lower electronic states, 2 runs (137 to 144 atoms): 47 to 52 s each on one H200.", "rev-vdW-DF2 single point of a molecule in our DFT code, with a search for lower electronic states, 2 runs (3 to 10 atoms): 11 to 29 s each on 8 vCPUs (AMD EPYC).", "RPBE single point of a molecule in our DFT code, with a search for lower electronic states, 2 runs (3 to 10 atoms): 6 to 16 s each on 8 vCPUs (AMD EPYC).", "HSE06-D3(BJ) single point of a molecule in our DFT code, with a search for lower electronic states, 2 runs (3 to 10 atoms): 12 to 29 s each on 8 vCPUs (AMD EPYC).", "ωB97M-V single point of a molecule in our DFT code, with a search for lower electronic states, 2 runs (3 to 10 atoms): 34 to 89 s each on 8 vCPUs (AMD EPYC).", "rev-vdW-DF2 single points on 4 structures in our DFT code, with a search for lower electronic states (147 atoms): 458 s on 16 vCPUs (AMD EPYC).", "RPBE single points on 4 structures in our DFT code, with a search for lower electronic states (147 atoms): 307 s on 16 vCPUs (AMD EPYC).", "HSE06-D3(BJ) single points on 4 structures in our DFT code, with a search for lower electronic states (147 atoms): 87 s on one H200.", "ωB97M-V single points on 4 structures in our DFT code, with a search for lower electronic states (147 atoms): 179 s on one H200.", "r²SCAN+rVV10 force constants by finite differences in our DFT code, 5 runs (137 to 147 atoms): 500 to 1,959 s each on 16 vCPUs (AMD EPYC).", "r²SCAN+rVV10 force constants by finite differences in our DFT code, 2 runs (3 to 10 atoms): 35 to 423 s each on 8 vCPUs (AMD EPYC, Intel Xeon)."]}